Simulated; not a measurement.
{"formula": "Be", "space_group": "P6_3/mmc", "property": "the elastic constants, and the bulk, shear and Young's moduli", "method": {"name": "small strains, starting from the crystal as relaxed in vdW-DF2", "program": "VASP 6.6.1", "run_in": "vdW-DF2", "as_run": ["VASP strained the relaxed crystal, in vdW-DF2."], "in_general": "The cell is strained slightly along each independent direction, its atoms are relaxed, and the elastic constants are read from the stresses, in the ground state's own method and magnetic order. The moduli are Hill's means for a dense polycrystal at 0 K. They say how a perfect crystal gives at first, and nothing of when it yields or breaks. Our DFT code, VASP or ABINIT gives the forces and stresses, and our own scripts fit the constants to them. Outside our DFT code they also relax the atoms, and they correct VASP's stress for its cutoff."}, "notes": ["VASP strained the relaxed crystal, in vdW-DF2."], "values": {"bulk_modulus_in_GPa": 124, "shear_modulus_in_GPa": 157, "Young's_modulus_in_GPa": 332}, "structure": {"cell": {"a": 2.253, "c": 3.539}, "sites": [["Be", "2c", "1/3", "2/3", 0.25]], "relaxed_in": "vdW-DF2", "starting_structure": "a measured one from the Crystallography Open Database"}, "notes_on_the_results": {"notes": ["Elastic constants in GPa (atoms relaxed under strains of about 2%, x along a and y in the plane of a and b): C₁₁ = 309, C₁₂ = 24.6, C₁₃ = 16.9, C₃₃ = 383, C₄₄ = 167.", "A polycrystal, by Hill's mean: bulk modulus 124 GPa, shear modulus 157 GPa, Young's modulus 332 GPa, Poisson's ratio 0.05."]}, "run_times": {"this_calculation": ["The learned potential PET-OMat, finite-difference Hessian to precondition DFT's relaxation, 4 runs (2 atoms): 1 to 9 s each on 4 vCPUs (Intel Xeon), summing to 20 s.", "VASP, vdW-DF2 relaxation in a fixed cell for the elastic constants, 4 runs (2 atoms, 29,808 k-points): from 28 s (1 step) to 5.0 min (3 steps) on 16 vCPUs, summing to 9.3 min.", "Together these used 2.5 vCPU-hours."]}}